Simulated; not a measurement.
{"formula": "Mn2VO4", "space_group": "P1", "property": "magnetic ground state among collinear orders", "method": {"name": "r²SCAN+U (U = 1.7 eV on Mn and 1 eV on V)", "program": "dft", "known_error": "On oxides and halides with a U in our tests, it told rightly whether a magnet has a net moment or is an antiferromagnet in 158 of 184, missed measured ordered moments by 0.3 μB on average, and gave an order to 10 of 11 that really have none. Its competing phases and elements may have used any of our builds. Put on one zero, their energies agreed within 0.13 meV per atom in nine of ten, but about one magnetic run in fifty ended in another state."}, "notes": ["The moments are spins alone, and a site's is that within a sphere whose radius is about 0.4 of its atom's shortest bond.", "A label such as Mn1 counts that element's sites, in the structure's order.", "In our tests on oxides, the gap in r²SCAN with a U missed measured ones by 0.5 eV on average, and was about as often too wide as too narrow."], "caution": "Some of these results are doubtful; see the notes after them.", "values": {"magnetic_order": "ferrimagnetic", "kind_of_order_is_decided_in_this_method": true, "net_moment_μB_per_formula_unit": 3.5, "magnetisation_T": 0.51, "site_moments_μB": {"Mn1": 4.07, "Mn2": -3.97, "Mn3": 4.07, "Mn4": 4.11, "Mn5": 4.07, "Mn6": -4.05, "Mn7": -4.01, "Mn8": 3.49, "Mn9": -4.04, "Mn10": 4.13, "Mn11": 4.03, "Mn12": 4.11, "Mn13": 4.06, "Mn14": 3.45, "Mn15": -4.02, "Mn16": -3.99, "V1": 0.91, "V2": 1.45, "V3": 1.02, "V4": 0.9, "V5": 1.44, "V6": 0.87, "V7": 0.9, "V8": 0.89, "O3": -0.03, "O4": 0.06, "O7": 0.07, "O8": 0.05, "O10": -0.03, "O18": -0.03, "O21": 0.07, "O26": -0.03, "O28": -0.03}, "list_of_orders": [{"order": "the ground state's order (spins opposed in none of the Mn3–V7 pairs at 2.98 Å, none of the Mn11–V7 pairs at 3.00 Å, none of the V2–V5 pairs at 3.01 Å, none of the V1–V8 pairs at 3.02 Å, all of the Mn7–Mn8 pairs at 3.49 Å, all of the Mn2–Mn4 pairs at 3.50 Å, all of the Mn7–V7 pairs at 3.57 Å, all of the Mn16–V7 pairs at 3.58 Å and all of the Mn16–V4 pairs at 3.59 Å)", "energy_meV_per_magnetic_atom": -7.5}, {"order": "spins opposed in all of the Mn3–V7 pairs at 2.98 Å, none of the Mn11–V7 pairs at 3.00 Å, none of the V2–V5 pairs at 3.01 Å, none of the V1–V8 pairs at 3.02 Å, none of the Mn7–Mn8 pairs at 3.49 Å, none of the Mn2–Mn4 pairs at 3.50 Å, all of the Mn7–V7 pairs at 3.57 Å, none of the Mn16–V7 pairs at 3.58 Å and all of the Mn16–V4 pairs at 3.59 Å", "energy_meV_per_magnetic_atom": -7.2}, {"order": "spins opposed in none of the Mn3–V7 pairs at 2.98 Å, all of the Mn11–V7 pairs at 3.00 Å, none of the V2–V5 pairs at 3.01 Å, none of the V1–V8 pairs at 3.02 Å, all of the Mn7–Mn8 pairs at 3.49 Å, all of the Mn2–Mn4 pairs at 3.50 Å, all of the Mn7–V7 pairs at 3.57 Å, all of the Mn16–V7 pairs at 3.58 Å and none of the Mn16–V4 pairs at 3.59 Å", "energy_meV_per_magnetic_atom": -3.5}, {"order": "parallel spins", "energy_meV_per_magnetic_atom": 0}]}, "structure": {"cell": {"a": 6.101, "b": 6.11, "c": 17.065, "alpha": 89.96, "beta": 90.37, "gamma": 90.8}, "sites": [["Mn", "1a", 0, 0, 0], ["Mn", "1a", 0.0078, 0.2458, 0.1889], ["Mn", "1a", 0.2443, 0.7531, 0.624], ["Mn", "1a", 0.2481, 0.2502, 0.3734], ["Mn", "1a", 0.2459, 0.2543, 0.874], ["Mn", "1a", 0.4909, 0.258, 0.0651], ["Mn", "1a", 0.5016, 0.7436, 0.4334], ["Mn", "1a", 0.5014, 0.4964, 0.25], ["Mn", "1a", 0.5049, 0.7418, 0.9382], ["Mn", "1a", 0.4991, 0.5028, 0.749], ["Mn", "1a", 0.7455, 0.7545, 0.622], ["Mn", "1a", 0.7448, 0.7488, 0.1253], ["Mn", "1a", 0.9865, 0.7534, 0.3161], ["Mn", "1a", 0.9975, 0.0039, 0.5011], ["Mn", "1a", 0.9945, 0.7616, 0.8116], ["Mn", "1a", 0.9979, 0.2409, 0.6858], ["V", "1a", 0.2398, 0.7536, 0.1281], ["V", "1a", 0.4991, 0.9986, 0.2496], ["V", "1a", 0.4901, 0.258, 0.5631], ["V", "1a", 0.5017, 0.005, 0.7532], ["V", "1a", 0.7404, 0.2436, 0.3763], ["V", "1a", 0.75, 0.2558, 0.8765], ["V", "1a", 0.9952, 0.5147, 0.5003], ["V", "1a", 1.0008, 0.5013, 1.0015], ["O", "1a", 0.0163, 0.5154, 0.1168], ["O", "1a", 0.0225, 0.9627, 0.122], ["O", "1a", 0.2095, 0.2769, 0.9969], ["O", "1a", 0.2196, 0.7303, 0.4968], ["O", "1a", 0.237, 0.7307, 0.0095], ["O", "1a", 0.2293, 0.2556, 0.5031], ["O", "1a", 0.2486, 0.7652, 0.2423], ["O", "1a", 0.2745, 0.7678, 0.7473], ["O", "1a", 0.2944, 0.2488, 0.2514], ["O", "1a", 0.2869, 0.2199, 0.7502], ["O", "1a", 0.472, 0.5317, 0.1349], ["O", "1a", 0.4796, 0.9787, 0.1322], ["O", "1a", 0.4916, 0.5048, 0.6201], ["O", "1a", 0.4999, 0.013, 0.6233], ["O", "1a", 0.5092, 0.0195, 0.3668], ["O", "1a", 0.5175, 0.0148, 0.8667], ["O", "1a", 0.5232, 0.4602, 0.8722], ["O", "1a", 0.5192, 0.4724, 0.3645], ["O", "1a", 0.7038, 0.7499, 0.2499], ["O", "1a", 0.7122, 0.7841, 0.7422], ["O", "1a", 0.7427, 0.2337, 0.2572], ["O", "1a", 0.7359, 0.2666, 0.4995], ["O", "1a", 0.7341, 0.2382, 0.7594], ["O", "1a", 0.7627, 0.2698, 0.993], ["O", "1a", 0.7859, 0.7482, 0.4987], ["O", "1a", 0.7896, 0.7239, 0.0027], ["O", "1a", 0.9781, 0.0296, 0.3884], ["O", "1a", 0.9711, 0.0423, 0.878], ["O", "1a", 0.9834, 0.4775, 0.3902], ["O", "1a", 0.9798, 0.4882, 0.8826], ["O", "1a", 0.9888, 0.5025, 0.6091], ["O", "1a", 0.9987, 0.9828, 0.6125]], "relaxed_in": "r²SCAN+U (U = 1.7 eV on Mn and 1 eV on V)", "starting_structure": "a calculated one from the Materials Project"}, "ground_state": {"method": "r²SCAN+U", "program": "dft", "energy_above_hull_meV_per_atom": 29}, "notes_on_the_results": {"notes": ["By their coarse meshes of k-points, the list's energies can be several meV off.", "Another structure of this formula, one built by analogy in space group C2/c, lies 20 meV per atom below the crystal.", "Spins are parallel out to 3.13 Å, and opposed in all of the Mn2–Mn4 pairs at 3.47 Å and in all of the Mn14–Mn16 pairs at 3.47 Å.", "This is the lowest state found from 63 collinear starts. The list's distances and energies, per Mn or V atom, are from rougher runs with fewer k-points, on the structure relaxed from parallel spins. With the two compared states relaxed and with the full k-points, this state lies 9.2 meV per Mn or V atom below parallel spins. The list leaves out further states, from −2.2 up.", "The electrons with a U may settle in several states, and this is the lowest that a search found in this cell."]}}